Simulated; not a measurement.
{"formula": "Hf2NbC2", "space_group": "C2/c", "property": "Bader charges", "method": {"name": "r²SCAN, with Bader's analysis of the density", "program": "our DFT code", "known_error": "In our tests on over 100 crystals, our DFT code's and VASP's mean charges of an element differed by 0.01 e in the median, and by about 0.3 e at most, in perchlorates, where our DFT code's match a calculation with all the electrons."}, "notes": ["A Bader charge is not an oxidation state: in a salt it's usually smaller, and in an alloy it also counts how the atoms share the space.", "Our own script averages the atoms' charges, and gives any maximum of the density on a bond between two like atoms of a non-metal or metalloid to those atoms.", "Electrons between the atoms, as in an electride, count as an atom's unless the density has a maximum there.", "The values leave out spin–orbit coupling."], "structure": {"cell": {"a": 5.554, "b": 9.823, "c": 5.548, "beta": 108.13}, "sites": [["Hf", "4e", 0, 0.0747, 0.25], ["Hf", "4e", 0, 0.7525, 0.25], ["Nb", "4e", 0, 0.4387, 0.25], ["C", "8f", 0.2449, 0.4162, 0.0005]], "relaxed_in": "r²SCAN", "starting_structure": "a calculated one from the Alexandria database"}, "values": {"mean_charges_e": {"Hf": 1.56, "Nb": 1.19, "C": -2.15}, "mean_basin_volumes_Å3": {"Hf": 14.7, "Nb": 15.6, "C": 13.4}}, "ground_state": {"method": "r²SCAN", "program": "our DFT code", "energy_above_hull_meV_per_atom": 79, "magnetic_order": "none"}, "run_times": {"this_property": ["Our DFT code, r²SCAN single point with Bader charges (10 atoms, 600 k-points): 20 s on 16 vCPUs (AMD EPYC)."]}}